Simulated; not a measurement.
{"formula": "Mg7Rh2Sn2", "space_group": "Immm", "property": "Bader charges", "method": {"name": "r²SCAN, with Bader's analysis of the density", "program": "our DFT code", "known_error": "In our tests on over 100 crystals, our DFT code's and VASP's mean charges of an element differed by 0.01 e in the median, and by about 0.3 e at most, in perchlorates, where our DFT code's match a calculation with all the electrons."}, "notes": ["Sites are numbered by element in the order of the structure's list, and are given only where an element's atoms differ by 0.05 e or more.", "A Bader charge is not an oxidation state: in a salt it's usually smaller, and in an alloy it also counts how the atoms share the space.", "Our own script averages the atoms' charges, and gives any maximum of the density on a bond between two like atoms of a non-metal or metalloid to those atoms.", "Electrons between the atoms, as in an electride, count as an atom's unless the density has a maximum there.", "The values leave out spin–orbit coupling."], "values": {"mean_charges_e": {"Mg": 1.45, "Rh": -3.52, "Sn": -1.57}, "charges_of_unlike_sites_e": {"Mg1": 1.4, "Mg2": 1.4, "Mg3": 1.49}, "mean_basin_volumes_Å3": {"Mg": 7.3, "Rh": 42.8, "Sn": 39.3}}, "structure": {"cell": {"a": 4.546, "b": 8.87, "c": 10.655}, "sites": [["Mg", "2a", 0, 0, 0], ["Mg", "4j", 0.5, 0, 0.1517], ["Mg", "8l", 0, 0.2732, 0.1423], ["Rh", "4h", 0, 0.2548, 0.5], ["Sn", "4i", 0, 0, 0.3486]], "relaxed_in": "r²SCAN", "starting_structure": "a calculated one from the Alexandria database"}, "ground_state": {"method": "r²SCAN", "program": "our DFT code", "energy_above_hull_meV_per_atom": 68, "magnetic_order": "none"}, "run_times": {"this_property": ["Our DFT code, r²SCAN single point with Bader charges (11 atoms, 432 k-points): 39 s on 4 vCPUs (AMD EPYC)."]}}